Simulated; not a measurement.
{"formula": "C15H11N3O3", "space_group": "Cc", "property": "electric field gradients and quadrupole couplings", "method": {"name": "r²SCAN+rVV10", "program": "dft", "known_error": "In our tests on 74 crystals, 83 quadrupole couplings of various elements lay typically 10% from the measured ones, and within 25% four times in five, though small ones can be far off."}, "notes": ["The gradients are for atoms at rest. Vzz is the tensor's principal value of largest size. A coupling is the size of eQVzz/h, for the isotope's tabulated quadrupole moment Q (Stone, IAEA, INDC(NDS)-0833, 2021). A site's number counts its element's sites in the structure's order.", "Our tests had no ²H, and no ¹⁴N in a molecule. Where water or a CH₃, NH₃ or NH₄ group turns, a measured coupling is an average, and can be far smaller."], "caution": "Some of these results are doubtful; see the notes after them.", "values": {"sites": {"C1": {"Vzz_1e21_V_per_m2": 2.33, "asymmetry": 0.24}, "C2": {"Vzz_1e21_V_per_m2": -1.86, "asymmetry": 0.99}, "C3": {"Vzz_1e21_V_per_m2": 2.87, "asymmetry": 0.13}, "C4": {"Vzz_1e21_V_per_m2": 3.56, "asymmetry": 0.24}, "C5": {"Vzz_1e21_V_per_m2": -2.44, "asymmetry": 0.08}, "C6": {"Vzz_1e21_V_per_m2": -3.16, "asymmetry": 0.38}, "C7": {"Vzz_1e21_V_per_m2": 2.43, "asymmetry": 0.28}, "C8": {"Vzz_1e21_V_per_m2": -2.7, "asymmetry": 0.04}, "C9": {"Vzz_1e21_V_per_m2": 2.3, "asymmetry": 0.42}, "C10": {"Vzz_1e21_V_per_m2": 2.54, "asymmetry": 0.24}, "C11": {"Vzz_1e21_V_per_m2": -2.98, "asymmetry": 0.11}, "C12": {"Vzz_1e21_V_per_m2": 3.09, "asymmetry": 0.2}, "C13": {"Vzz_1e21_V_per_m2": 3.36, "asymmetry": 0.2}, "C14": {"Vzz_1e21_V_per_m2": -2.76, "asymmetry": 0.92}, "C15": {"Vzz_1e21_V_per_m2": 2.42, "asymmetry": 0.27}, "H1": {"Vzz_1e21_V_per_m2": 2.83, "asymmetry": 0.04, "isotope": "2H", "quadrupole_coupling_size_MHz": 0.196, "highest_NQR_line_MHz": 0.148}, "H2": {"Vzz_1e21_V_per_m2": 2.93, "asymmetry": 0.07, "isotope": "2H", "quadrupole_coupling_size_MHz": 0.202, "highest_NQR_line_MHz": 0.155}, "H3": {"Vzz_1e21_V_per_m2": 3.2, "asymmetry": 0.23, "isotope": "2H", "quadrupole_coupling_size_MHz": 0.221, "highest_NQR_line_MHz": 0.179}, "H4": {"Vzz_1e21_V_per_m2": 2.9, "asymmetry": 0.07, "isotope": "2H", "quadrupole_coupling_size_MHz": 0.2, "highest_NQR_line_MHz": 0.154}, "H5": {"Vzz_1e21_V_per_m2": 2.98, "asymmetry": 0.0, "isotope": "2H", "quadrupole_coupling_size_MHz": 0.206, "highest_NQR_line_MHz": 0.155}, "H6": {"Vzz_1e21_V_per_m2": 2.92, "asymmetry": 0.07, "isotope": "2H", "quadrupole_coupling_size_MHz": 0.201, "highest_NQR_line_MHz": 0.154}, "H7": {"Vzz_1e21_V_per_m2": 3.15, "asymmetry": 0.22, "isotope": "2H", "quadrupole_coupling_size_MHz": 0.218, "highest_NQR_line_MHz": 0.176}, "H8": {"Vzz_1e21_V_per_m2": 2.93, "asymmetry": 0.05, "isotope": "2H", "quadrupole_coupling_size_MHz": 0.202, "highest_NQR_line_MHz": 0.154}, "H9": {"Vzz_1e21_V_per_m2": 2.8, "asymmetry": 0.06, "isotope": "2H", "quadrupole_coupling_size_MHz": 0.193, "highest_NQR_line_MHz": 0.148}, "H10": {"Vzz_1e21_V_per_m2": 2.88, "asymmetry": 0.08, "isotope": "2H", "quadrupole_coupling_size_MHz": 0.199, "highest_NQR_line_MHz": 0.153}, "H11": {"Vzz_1e21_V_per_m2": 2.83, "asymmetry": 0.08, "isotope": "2H", "quadrupole_coupling_size_MHz": 0.196, "highest_NQR_line_MHz": 0.151}, "O1": {"Vzz_1e21_V_per_m2": -12.8, "asymmetry": 0.78, "isotope": "17O", "quadrupole_coupling_size_MHz": 7.91, "highest_NQR_line_MHz": 2.17}, "O2": {"Vzz_1e21_V_per_m2": -21.5, "asymmetry": 0.77, "isotope": "17O", "quadrupole_coupling_size_MHz": 13.3, "highest_NQR_line_MHz": 3.65}, "O3": {"Vzz_1e21_V_per_m2": -22.3, "asymmetry": 0.66, "isotope": "17O", "quadrupole_coupling_size_MHz": 13.8, "highest_NQR_line_MHz": 3.85}, "N1": {"Vzz_1e21_V_per_m2": -8.57, "asymmetry": 0.29, "Vzz_axis": "at 86° to the line to its nearest atom, an H", "isotope": "14N", "quadrupole_coupling_size_MHz": 4.23, "highest_NQR_line_MHz": 3.48}, "N2": {"Vzz_1e21_V_per_m2": -8.5, "asymmetry": 0.29, "Vzz_axis": "at 87° to the line to its nearest atom, an H", "isotope": "14N", "quadrupole_coupling_size_MHz": 4.2, "highest_NQR_line_MHz": 3.46}, "N3": {"Vzz_1e21_V_per_m2": -2.4, "asymmetry": 0.19, "Vzz_axis": "at 60° to its shortest bond (to O)", "isotope": "14N", "quadrupole_coupling_size_MHz": 1.18, "highest_NQR_line_MHz": 0.944}}}, "structure": {"cell": {"a": 13.214, "b": 4.643, "c": 20.288, "beta": 98.03}, "sites": [["C", "4a", 0, 0.0538, 0], ["C", "4a", 0.0054, 0.2184, 0.7815], ["C", "4a", 0.0287, 0.4503, 0.8252], ["C", "4a", 0.0539, 0.4034, 0.5869], ["C", "4a", 0.0815, 0.1109, 0.7451], ["C", "4a", 0.0974, 0.0697, 0.5043], ["C", "4a", 0.1243, 0.297, 0.5487], ["C", "4a", 0.1488, 0.0269, 0.7153], ["C", "4a", 0.2294, 0.1158, 0.4312], ["C", "4a", 0.3351, 0.2964, 0.3128], ["C", "4a", 0.36, 0.07, 0.3573], ["C", "4a", 0.407, 0.4012, 0.2753], ["C", "4a", 0.4295, 0.4477, 0.0379], ["C", "4a", 0.4568, 0.2179, 0.0805], ["C", "4a", 0.4569, 0.0543, 0.8626], ["H", "4a", 0.0738, 0.4243, 0.1223], ["H", "4a", 0.1035, 0.5483, 0.8296], ["H", "4a", 0.1585, 0.2581, 0.9527], ["H", "4a", 0.2004, 0.3873, 0.5546], ["H", "4a", 0.2072, 0.0445, 0.1875], ["H", "4a", 0.2592, 0.3886, 0.3065], ["H", "4a", 0.2911, 0.2621, 0.9044], ["H", "4a", 0.3533, 0.5359, 0.0335], ["H", "4a", 0.3872, 0.4229, 0.7409], ["H", "4a", 0.4755, 0.2332, 0.8964], ["H", "4a", 0.4797, 0.2716, 0.4652], ["O", "4a", 0.2314, 0.3821, 0.4331], ["O", "4a", 0.2979, 0.2242, 0.1149], ["O", "4a", 0.4041, 0.1115, 0.6532], ["N", "4a", 0.1651, 0.0449, 0.9643], ["N", "4a", 0.2897, 0.0453, 0.8965], ["N", "4a", 0.3817, 0.1029, 0.1189]], "relaxed_in": "r²SCAN+rVV10", "starting_structure": "a measured one from the Crystallography Open Database"}, "ground_state": {"method": "r²SCAN+rVV10", "program": "dft", "energy_above_hull_meV_per_atom": 355, "magnetic_order": "none"}, "notes_on_the_results": {"notes": ["By Löwdin's projections, N1's p orbital along the axis of Vzz holds 1.63 electrons, and the two across it 1.23 each on average; N2's p orbital along the axis of Vzz holds 1.63 electrons, and the two across it 1.24 each on average; N3's p orbital along the axis of Vzz holds 1.13 electrons, and the two across it 1.06 each on average. These counts move charge from anions to cations, so they compare only between sites with like neighbours, and to about 0.03 electron. In our tests such counts followed large changes of a gradient, but not always those of about 10%.", "Where the asymmetry is near 1, Vzz's sign and axis say little.", "The remaining notes are on the crystal's structure and ground state.", "Its volume ends 7% smaller than in the measured structure from which it began. The calculation leaves out thermal and zero-point expansion.", "In our tests on crystals of molecules, so narrow a gap in r²SCAN+rVV10 was typically 25 to 40% narrower than HSE06's, which may itself be too narrow."]}, "run_times": {"this_property": ["r²SCAN+rVV10 single point with electric field gradients (64 atoms, 80 k-points): 46 s on 16 vCPUs (AMD EPYC).", "r²SCAN+rVV10 single point (64 atoms, 80 k-points): 59 s on 16 vCPUs (AMD EPYC).", "Together these used 28 vCPU-minutes."]}}